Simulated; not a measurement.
{"formula": "MoCo2Zn", "space_group": "Fm-3m", "property": "orbital make-up of the electronic states", "method": {"name": "r²SCAN, with Löwdin's projections of the states", "program": "our DFT code", "known_error": "In our tests on 61 crystals, our DFT code and VASP agreed within 0.05 eV on a centre and 1 point on a share nine times in ten, but another choice of orbitals often changes a share by 10 to 60% of itself, and typically moves a centre by 0.1 eV, or by 0.3 for an early metal's d and 0.7 for a metal's p."}, "notes": ["Our DFT code projects the states on free atoms' orbitals, made orthogonal by Löwdin's method, and our own script averages over energy, so counts and shares are approximate.", "A shell's centre is the mean energy of the middle 80% of its filled states, over all its element's atoms, and its marks are the means around their 10% and 90% points. Its count includes its share of the bonds, so a formally empty shell has one too.", "In our tests against measurement (in arXiv:1505.05245 and arXiv:2007.11150), r²SCAN put the d states of Zn and Cd 1.6 to 3.2 eV too high.", "Energies are from the Fermi level, and states are counted down to −12 eV, or −17 for Mo 4d and Zn 3d. A shell may have gaps between its marks, so its centre is a mean and needn't be a level. Weight in a distant band can pull a mark far out, and the centre too.", "Densities of states are of both spins, and are converged to about 5%, except beside narrow peaks and in dips. Those at the Fermi level are averaged over about 0.1 eV, so beside a steep edge they take in its tail.", "The rest of the states lies in shells that aren't named, such as most elements' outer s, or in no orbital, as between the atoms. Most metals' empty p shells aren't projected on, so their neighbours' counts and shares take in part of that weight.", "The remaining notes are on the crystal's structure and ground state.", "r²SCAN puts the magnetic metals Cr, Fe and Co too low in energy beside many of their compounds, so one that has been made can seem unstable, most of all where that element is among its competing phases.", "r²SCAN can give a metal moments that are too large, or that the real one lacks, and can choose the wrong order."], "caution": "The crystal's structure or ground state is in some doubt; see the notes after the results.", "values": {"filled_shells": {"Mo 4d": {"electrons_per_atom": 5.6, "centre_eV": -3.04, "lower_mark_eV": -5.5, "upper_mark_eV": -0.8}, "Co 3d": {"electrons_per_atom": 7.9, "centre_eV": -2.12, "lower_mark_eV": -4.0, "upper_mark_eV": -0.6}, "Zn 3d": {"electrons_per_atom": 9.9, "centre_eV": -7.21, "lower_mark_eV": -7.4, "upper_mark_eV": -6.5}}, "states_at_the_fermi_level_per_eV_per_atom": 0.26, "mean_states_per_eV_per_atom_in_ranges_from_the_fermi_level": {"−1.5 to 0 eV": 1.12, "−0.3 to 0 eV": 0.48, "0 to 0.3 eV": 0.18, "0 to 1.5 eV": 0.83}, "shares_at_the_fermi_level_percent": {"Co 3d": 46, "Mo 4d": 41, "Zn 3d": 1, "the rest": 12}, "states_at_the_fermi_level_per_eV_per_atom_of_its_element": {"Mo 4d": 0.43, "Co 3d": 0.24, "Zn 3d": 0.01}}, "structure": {"cell": {"a": 5.821}, "sites": [["Mo", "4a", 0, 0, 0], ["Co", "8c", 0.25, 0.25, 0.25], ["Zn", "4b", 0.5, 0.5, 0.5]], "relaxed_in": "r²SCAN", "starting_structure": "a calculated one from the Alexandria database"}, "ground_state": {"method": "r²SCAN", "program": "our DFT code", "energy_above_hull_meV_per_atom": 70, "magnetic_order": "ferromagnetic"}, "notes_on_the_results": {"notes": ["Within 1.5 eV of the Fermi level the density of states, per eV and atom and averaged over about 0.1 eV, is highest (2.00) at +1.45 eV. Within 1.5 eV of the Fermi level it is lowest (0.17) at +0.20 eV.", "The remaining notes are on the crystal's structure and ground state.", "The crystal's relaxation moved far from the starting structure.", "The crystal's relaxation began in space group I4/mmm with 4 atoms in the primitive cell, and ended within 0.03 Å of the higher symmetry of space group Fm-3m."]}, "run_times": {"this_property": ["Our DFT code, r²SCAN single point with density of states (4 atoms, 11×11×11 k-mesh, 20×20×20 k-mesh for the density of states, spin-polarised): 48 s on 4 vCPUs (Intel Xeon)."]}}